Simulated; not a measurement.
{"what": "the O 1s, Ti 2p and N 1s XPS lines at a defect", "defect": "O in place of N", "place": "in the electrode's outer plane at interface 1", "stack": "monoclinic ZrO₂(010) between TiN(001) electrodes with 5.5 more O per nm²", "series": ["XPS lines: The electrode's outermost N site at interface 1, in a stack of monoclinic ZrO₂(010) between TiN(001) electrodes with 5.5 more O per nm², by what takes it", "XPS lines: O in place of N, in a stack of monoclinic ZrO₂(010) between TiN(001) electrodes with 5.5 more O per nm², by its depth"], "model": "The clean cell has 300 atoms and an area of 108 Å², with sides of 10.7 and 10.8 Å. It repeats the electrode and the oxide with no vacuum, so it's a shorted capacitor with two interfaces, whose outer planes of metal are 22.0 Å apart. The electrode is 5 atomic planes of rock-salt TiN(001). It's strained by +3.3% and −2.3% in the plane, to fit the oxide, which has r²SCAN's lattice. The oxide has 6 O atoms beyond its formula for each interface. From interface 1 to 2, its planes of 8 cations have 14, 16, 16, 16, 16, 16, 16 and 14 O atoms before, between and after them. The learned potential PET-MAD annealed its faces from 2200 K, with springs that kept the electrode whole and the layers from mixing. r²SCAN took the lowest of 3 such stacks, tried 14 local disturbances on it (none of the last round lowered it by over 0.06 eV), and relaxed its atoms and period. It is one model, and a real interface has many structures.", "method": "XPS binding energies by ΔSCF in VASP 6.6.1, with plane waves to 420 eV and PAW potentials, in the meta-GGA r²SCAN, the meta-GGA LAK and the GGA PBEsol, each self-consistent. A binding energy is the total energy with one core electron taken from one atom, less the ground state's, with the atoms held. The valence electrons relax about the hole. The hole is spherical and has no spin, and the other core electrons are frozen, so there are no multiplets, spin–orbit splittings, satellites or widths. The structures were relaxed beforehand in our DFT code's r²SCAN. The runs have the one k-point (¼, ¼, 0), 0.2 eV of Gaussian smearing and no spin. The electron goes to the Fermi level, so the cell stays neutral. The hole's periodic images are removed by this study's own model of a Gaussian charge between grounded plates, with the oxide's calculated optical permittivity. The metal's electrons screen the hole, partly on its own atom, whose gain is counted in the bands within about 1 eV of the Fermi level. Holes are made only in the metal and within about 5.5 Å of it, since in so small a cell a further one and its images can pull the oxide's conduction band down to the Fermi level. The defect has the lowest form that a search found near its site, from starts that were built by rule or proposed by learned potentials. It's named as it was built, and its bonds show what it became. Only a few of the added and near atoms have a hole. Most near ones were picked for a bond to an added atom or for the largest change of their potential in our DFT code, so they aren't typical. The Fermi level sets its charge. Its own images are removed by that model too, with the static permittivity and a charge that is fitted to the far atoms' levels. The PAW files are N, O, Ti_sv and Zr_sv. Where mixing didn't settle, a run went on by direct minimisation, and any error from FEXCP is that first try's.", "known_errors": "Against measurements, this study's HSE06 values (r²SCAN's at metals) were off on average by 0.32 eV (28.4%) in 55 shifts of atoms at interfaces or defects (with the right sign in 50 of the 51 of 0.3 eV or more), 0.33 eV (12.1%) in 16 shifts between layers (with the right sign in 16 of the 16 of 0.3 eV or more) and 0.42 eV (42% of a typical shift of 1 eV) in 38 lines counted from another element's or from a metal's Fermi level. Our marks are 25% with nine right signs in ten for each of the first two groups, and 0.5 eV for the third. By those, the first misses. Without GeO₂'s values, whose miss led us to change Ge's PAW file, the first group was 0.29 eV (26.6%) off, and the first misses. 49 more measured values have no calculated one. A measured peak's assignment to a bonding is itself often inferred, and some were measured on another shell, as Ga's and Ge's 3d. Of the shifts in the first two groups, O's 12 were 0.50 eV (32.1%) off. As a test of the frozen core, HSE06's shifts between gas molecules were set against all-electron ΔSCF in PySCF: O 1s was, on average over 15 shifts, 0.02 eV (1%) off; Ti 2p was, in one shift, 0.29 eV (7%) too large; N 1s was, on average over 5 shifts, 0.07 eV (2%) off. The oxide's binding energies include this model's interface dipole, and are probably too high: against 18 measurements, such stacks' barriers for electrons in our DFT code's HSE06 were 0.8 eV off on average (25%) with oxidised interfaces and 1.3 eV (42%) with stoichiometric ones, mostly too low. In r²SCAN, in two stacks on Ru, a 4 × 4 mesh of k-points lowered the metal's line by 0.12 to 0.13 eV, which can be most of a metal atom's shift, and six of the oxide's by up to 0.06 eV (6% of a shift of 1 eV). In four stacks, twice the area moved eight of the oxide's lines by −0.07 to +0.12 eV. It raised most those whose hole draws part of an electron into the oxide, as happens where the barrier is low. ", "conventions": "A shift is positive where the binding energy is higher, and counts from a layer's mean line in the clean stack: O 1s from that of the monoclinic ZrO₂(010) and Ti 2p and N 1s from that of the electrode. A mean line is that of the layer's regular inner atoms, with their mean initial state and the mean screening of up to three of them. In the oxide they are those 3 to 5.5 Å from the metal, which screens them more than it would a thick film, and so unevenly that this zero is uncertain by a few tenths of an eV. A shift's initial-state part is that of the core's Kohn–Sham level in the ground state, and its final-state part is the rest, which comes from how the hole is screened. Each binding energy is calculated as a difference from the same line in a gas, and put on an absolute scale by the measured O 1s at 539.9 eV in H₂O (as given in Huang, J. Chem. Theory Comput., 20, 7990, 2024), Ti 2p₃/₂ at 465.4 eV in TiCl₄ (as given in Kahk, Faraday Discuss., 236, 364, 2022) and N 1s at 405.56 eV in NH₃ (as given in Huang, J. Chem. Theory Comput., 20, 7990, 2024). A shift uses no measured value. Bader charges are our DFT code's, in r²SCAN, without the hole. Atoms keep their numbers in the clean stack. A depth counts from the plane that divides two layers, which an interface's own atoms can lie on either side of. Added atoms follow the last. A change is an atom's binding energy with the defect, less its own in the clean stack. Places in Å count from the defect's centre, with z across the layers.", "mean_lines_of_the_clean_stack": [{"line": "Ti 2p", "layer": "electrode", "inner_atoms": 12, "of_which_a_hole_counts_in_the_mean": 1, "shift_eV": "the zero", "Ti 2p₃/₂ binding energy from the Fermi level, eV": {"r²SCAN": 455.04, "LAK": 454.92, "PBEsol": 455.49}, "standard_deviation_of_their_initial_state_shifts_in_PBEsol_eV": 0.02}, {"line": "N 1s", "layer": "electrode", "inner_atoms": 12, "of_which_a_hole_counts_in_the_mean": 1, "shift_eV": "the zero", "N 1s binding energy from the Fermi level, eV": {"r²SCAN": 397.18, "LAK": 397.12, "PBEsol": 397.4}, "standard_deviation_of_their_initial_state_shifts_in_PBEsol_eV": 0.03}, {"line": "O 1s", "layer": "monoclinic ZrO₂(010)", "inner_atoms": 32, "of_which_a_hole_counts_in_the_mean": 3, "shift_eV": "the zero", "O 1s binding energy from the Fermi level, eV": {"r²SCAN": 530.52, "LAK": 530.48, "PBEsol": 530.59}, "standard_deviation_of_their_initial_state_shifts_in_PBEsol_eV": 0.24, "part of the line that is screening by the other layers, in the continuum model, eV": -0.26}], "the_same_atoms_in_the_clean_stack": [{"atom": "Ti103", "place": "0.4 Å outside the electrode's outer plane at interface 1", "bonds_angstrom": {"O292": 1.897, "N99": 2.008, "N100": 2.04, "O294": 2.046, "N97": 2.488, "N109": 2.494, "N73": 2.635}, "bader_charge": 2.1, "Ti 2p shift, eV": {"r²SCAN": 1.42, "LAK": 1.48, "PBEsol": 1.23}, "parts_of_PBEsol's_shift_eV": {"initial_state": 1.05, "final_state": 0.18}, "Ti 2p₃/₂ binding energy from the Fermi level, eV": {"r²SCAN": 456.47, "LAK": 456.4, "PBEsol": 456.72}}, {"atom": "N97", "place": "in the electrode's outer plane at interface 1", "bonds_angstrom": {"Ti76": 1.958, "Ti115": 2.085, "Ti104": 2.13, "Ti114": 2.131, "Ti103": 2.488}, "bader_charge": -1.57, "N 1s shift, eV": {"r²SCAN": -0.96, "LAK": -1.0, "PBEsol": -0.91}, "parts_of_PBEsol's_shift_eV": {"initial_state": -0.8, "final_state": -0.11}, "N 1s binding energy from the Fermi level, eV": {"r²SCAN": 396.22, "LAK": 396.11, "PBEsol": 396.48}}], "with_the_defect": [{"place": "in the electrode's outer plane at interface 1", "new_bonds_angstrom": {"Ti85–O301": 2.07, "Ti103–O301": 2.14, "Ti104–O301": 2.28, "Ti111–O301": 2.23, "Ti112–O301": 2.31}, "atoms_with_a_hole": [{"atom": "O301", "which": "added", "place": "in the electrode's outer plane at interface 1", "bonds_angstrom": {"Ti85": 2.073, "Ti103": 2.142, "Ti111": 2.235, "Ti104": 2.281, "Ti112": 2.309}, "bader_charge": -1.36, "O 1s shift, eV": {"r²SCAN": 0.01, "LAK": 0.07, "PBEsol": 0.02}, "parts_of_PBEsol's_shift_eV": {"initial_state": 0.78, "final_state": -0.76}, "O 1s binding energy from the Fermi level, eV": {"r²SCAN": 530.53, "LAK": 530.55, "PBEsol": 530.61}}, {"atom": "Ti103", "which": "bonded to the added O", "place": "0.4 Å outside the electrode's outer plane at interface 1", "bonds_angstrom": {"O292": 1.911, "O294": 2.0, "N99": 2.069, "O301": 2.142, "N109": 2.276, "N97": 2.373, "N73": 2.585}, "bader_charge": 2.13, "Ti 2p shift, eV": {"r²SCAN": 1.46, "LAK": 1.5, "PBEsol": 1.32}, "parts_of_PBEsol's_shift_eV": {"initial_state": 1.36, "final_state": -0.04}, "Ti 2p₃/₂ binding energy from the Fermi level, eV": {"r²SCAN": 456.51, "LAK": 456.41, "PBEsol": 456.81}, "change_eV": {"r²SCAN": 0.04, "LAK": 0.01, "PBEsol": 0.09}, "parts_of_PBEsol's_change_eV": {"initial_state": 0.31, "final_state": -0.22}}, {"atom": "N97", "which": "3.1 Å from the defect's centre", "place": "in the electrode's outer plane at interface 1", "bonds_angstrom": {"Ti76": 1.972, "Ti104": 2.075, "Ti115": 2.113, "Ti114": 2.168, "Ti103": 2.373}, "bader_charge": -1.59, "N 1s shift, eV": {"r²SCAN": -0.88, "LAK": -0.92, "PBEsol": -0.83}, "parts_of_PBEsol's_shift_eV": {"initial_state": -0.73, "final_state": -0.1}, "N 1s binding energy from the Fermi level, eV": {"r²SCAN": 396.3, "LAK": 396.19, "PBEsol": 396.57}, "change_eV": {"r²SCAN": 0.08, "LAK": 0.08, "PBEsol": 0.09}, "parts_of_PBEsol's_change_eV": {"initial_state": 0.07, "final_state": 0.02}}], "near_atoms_angstrom": {"O301": [0.0, 0.0, 0.0], "Ti85": [-0.03, -0.01, -2.07], "Ti103": [0.39, 2.03, 0.57], "Ti111": [2.15, -0.57, 0.19], "Ti104": [-2.21, 0.48, 0.32], "Ti112": [-0.39, -2.26, 0.24], "O292": [1.03, 1.34, 2.23], "O121": [-1.75, 0.79, 2.04], "N99": [2.34, 1.64, -0.01], "N79": [2.05, -0.48, -1.97], "N73": [0.29, 2.07, -2.01], "N74": [-2.1, 0.39, -1.97], "N101": [-2.36, -1.77, -0.05], "N80": [-0.32, -2.16, -2.0], "O290": [-0.37, -2.23, 2.06], "N97": [-1.86, 2.49, -0.03], "N107": [1.73, -2.62, 0.0]}, "PBEsol's initial-state changes of the near atoms' lines, with no hole, eV": {"Ti85 2p": 0.05, "Ti103 2p": 0.31, "Ti111 2p": 0.11, "Ti104 2p": -0.01, "Ti112 2p": 0.0, "O292 1s": -0.02, "O121 1s": 0.0, "N99 1s": -0.01, "N79 1s": 0.02, "N73 1s": 0.04, "N74 1s": 0.01, "N101 1s": -0.04, "N80 1s": 0.03, "O290 1s": -0.01, "N97 1s": 0.07, "N107 1s": -0.01}}], "agreement_of_the_functionals_on_the_changes": {"margin": 0.1, "all methods": {"on_each_atom's_sign": {"agree": 0, "disagree": 0, "too_close_to_tell": 2}, "on_each_pair's_order": {"agree": 0, "disagree": 0, "too_close_to_tell": 1}}, "LAK against r²SCAN": {"on_each_atom's_sign": {"agree": 0, "disagree": 0, "too_close_to_tell": 2}, "on_each_pair's_order": {"agree": 0, "disagree": 0, "too_close_to_tell": 1}, "mean_difference": -0.015, "mean_absolute_difference_as_percent_of_the_mean_size": null, "mean_absolute_difference_in_changes_between_atoms_as_percent_of_their_mean_size": null}, "PBEsol against r²SCAN": {"on_each_atom's_sign": {"agree": 0, "disagree": 0, "too_close_to_tell": 2}, "on_each_pair's_order": {"agree": 0, "disagree": 0, "too_close_to_tell": 1}, "mean_difference": 0.03, "mean_absolute_difference_as_percent_of_the_mean_size": null, "mean_absolute_difference_in_changes_between_atoms_as_percent_of_their_mean_size": null}}, "median minutes for one hole on 32 CPUs, with each functional starting from the last one's orbitals": {"PBEsol": 13.7, "r²SCAN": 9.6, "LAK": 9.2}, "run_times": ["single points of the ground state in VASP, in PBEsol, then r²SCAN, then LAK, 2 runs (300 atoms): 2,150 to 2,677 s each on 32 vCPUs (AMD EPYC).", "single points with a core hole in VASP, in PBEsol, then r²SCAN, then LAK, 10 runs (300 atoms): 1,244 to 2,770 s each on 32 vCPUs (AMD EPYC, Intel Xeon)."]}